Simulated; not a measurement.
{"formula": "C3H12BN", "space_group": "P2_1/c", "property": "refractive index and optical absorption", "method": {"name": "r²SCAN+rVV10 by independent particles, moved to HSE06's gap, without excitons, local fields, phonons or spin–orbit coupling", "program": "dft", "known_error": "In our tests on three crystals of molecules or rare-gas atoms the refractive index was 6 to 9% too high, partly because their relaxed cells are denser than the measured ones."}, "notes": ["The onsets rest on HSE06's gap, which is too narrow in such crystals, and leave out excitons, which lower a real edge and so take back much of that error, or reverse it. In our two tests, that gap lay 0.3 and 0.4 eV above the measured edge of absorption.", "The remaining notes are on the crystal's structure and ground state.", "In a crystal of molecules, the gap in r²SCAN+rVV10 was typically 35 to 45% narrower than by G₀W₀ in our tests."], "values": {"refractive_index_at_long_wavelengths": 1.53, "electronic_permittivity": 2.35, "refractive_index_at_589_nm": 1.55, "refractive_index_at_589_nm_by_polarisation": {"nearly perpendicular to the bc plane": 1.53, "along b": 1.55, "at 5° from c": 1.56}, "birefringence_at_long_wavelengths": 0.024, "birefringence_at_589_nm": 0.025, "abbe_number": 64, "onset_of_direct_absorption_at_1_per_μm_eV": 7.86, "onset_above_band_gap_eV": 0.23, "onset_of_direct_absorption_at_10_per_μm_eV": 8.2, "direct_absorption_at_589_nm_per_μm": 0, "efficiency_of_an_ideal_solar_cell_0.5_μm_thick_by_direct_absorption_percent": 0.0}, "structure": {"cell": {"a": 9.01, "b": 8.428, "c": 7.192, "beta": 99.56}, "sites": [["C", "4e", 0.0352, 0.1136, 0.298], ["C", "4e", 0.1555, 0.0015, 0.2494], ["C", "4e", 0.3052, 0.0861, 0.2608], ["H", "4e", 0.0221, 0.2162, 0.204], ["H", "4e", 0.0664, 0.158, 0.442], ["H", "4e", 0.0743, 0.5558, 0.2128], ["H", "4e", 0.122, 0.5475, 0.6073], ["H", "4e", 0.1697, 0.599, 0.8471], ["H", "4e", 0.2983, 0.1832, 0.1591], ["H", "4e", 0.3407, 0.1369, 0.4009], ["H", "4e", 0.3243, 0.0399, 0.802], ["H", "4e", 0.3749, 0.6112, 0.1038], ["H", "4e", 0.3971, 0.5681, 0.5903], ["H", "4e", 0.4261, 0.6682, 0.3763], ["H", "4e", 0.431, 0.6168, 0.8117], ["B", "4e", 0.412, 0.5594, 0.2622], ["N", "4e", 0.4267, 0.5214, 0.723]], "relaxed_in": "r²SCAN+rVV10", "starting_structure": "a measured one from the Crystallography Open Database"}, "ground_state": {"method": "r²SCAN+rVV10", "program": "dft", "energy_above_hull_meV_per_atom": 174, "magnetic_order": "none"}, "notes_on_the_results": {"notes": ["Every transition is moved up by 1.00 eV, which makes the least direct gap 7.63 eV, as in HSE06. That is also its band gap.", "The transition across r²SCAN+rVV10's least direct gap, at Γ, is forbidden or nearly so: its Kane energy 2|p|²/m is under 0.01 eV. The first transition at that point whose mean Kane energy is 1 eV or more lies 0.49 eV higher.", "Some polarisation reaches 1 per μm at 7.71 eV, and at 7.94 eV all of them do, a spread of 0.23 eV. The first polarisation lies at 31° from c and the last at 26° from a, 86° apart.", "Up to 15 eV, the mean ε₂, smoothed by 0.1 eV, has a peak of 2.8 at 10.2 eV.", "The remaining notes are on the crystal's structure and ground state.", "Its volume ends 7% smaller than in the measured structure from which it began. The calculation leaves out thermal and zero-point expansion."]}, "run_times": {"this_property": ["HSE06 single point with band energies (68 atoms, 12 k-points, bands at 6 k-points): 21 s on 16 vCPUs (AMD EPYC).", "r²SCAN+rVV10 single point with independent-particle optics (68 atoms, 36 k-points, 225 bands, k·p interpolation between the k-points): 38 s on 16 vCPUs (AMD EPYC).", "r²SCAN+rVV10 single point with independent-particle optics (68 atoms, 36 k-points, 1 k-point for the optics, 115 empty bands): 22 s on 16 vCPUs (AMD EPYC).", "Together these used 22 vCPU-minutes."]}}